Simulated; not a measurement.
{"material": "amorphous SiO₂/largely crystalline HfO₂ with an oxide layer of 75% Y and 25% La", "family": "dipole layers between amorphous silica and largely crystalline hafnia", "design": {"dopant": "Y", "codopant": "La", "share": 25}, "added_cations_1e14_per_cm2": {"La": 1.81, "Y": 5.44}, "method": "Learned potentials made this structure. NEP89 quenched the two films, and PET-MAD relaxed them, and then, with every mass set to 25 u, melted the middle of the stack at 5000 K, held it at 3200 K for 4.5 ps, cooled it to 1400 K in 9 ps and then to 100 K, and relaxed it. r²SCAN at 500 eV (PAW, Γ point, dipole correction) then relaxed it for up to 12 steps, towards 0.12 eV/Å. Atoms tagged 0 stayed where the potentials put them, and those tagged 2 moved as one body. The undoped stacks' and crystalline oxides' values were calculated beforehand in the DFT code, with the same PAW files. A threshold shift is the vacuum step of a blank, which is the same stack with a layer of HfO₂, less this stack's.", "check_against_measurements": "This method missed its check: for six elements, differences between mean shifts were 0.32 V off, where 0.25 was allowed and predicting no change gives 0.44. That supports a large change's direction, and not its size. The other quantities are unchecked. Measured with Y alone, in other stacks: −0.14 V for 0.1 nm of its oxide, and −0.22 V for 0.7 nm (Zheng et al., IEEE Transactions on Electron Devices, 2022).", "limits": "There is no silicon channel, gate metal or fixed charge, and the layer was put at the interface by hand. The potentials have no explicit long-range electrostatics. PET-MAD's energies favour large dipoles more than r²SCAN's do, so it probably exaggerates differences between layers. The slab's free faces can set its gap. The melt's height is fixed by an assumed volume for each oxide, which the added thickness mostly repeats.", "note": "This is one small glass. Its step scatters from glass to glass by 0.6 to 1.2 V, depending on the layer, so only the mean of many is a prediction. A state's shares are as the DFT code divides it among the atoms, and another division would give other shares.", "zero_of_the_shifts": "The blank only adds HfO₂ to HfO₂, which should shift nothing, yet its vacuum step lies 0.26 ± 0.05 V from that of the stack with no layer, for an unknown cause. So the zero of these shifts is unsure by about that much, and those from the blank were mostly more negative than the measured ones.", "threshold_shift_of_all_cells_V": {"mean": -0.357, "standard_error": 0.072, "cells": 128, "mean_from_the_stack_with_no_layer": -0.092}, "r2SCAN": {"vacuum_step_hafnia_less_silica_eV": 0.19, "slab_gap_eV": 3.887, "highest_filled_state_shares": {"O": 0.95, "Si": 0.0, "Hf": 0.05, "Y": 0.0, "La": 0.0}, "lowest_empty_state_shares": {"O": 0.58, "Si": 0.09, "Hf": 0.17, "Y": 0.08, "La": 0.08}, "threshold_shift_V": -1.865, "largest_force_left_eV_per_angstrom": 0.173, "dopants": {"La": {"effective_coordination_number": 4.86, "oxygen_bond_angstrom": 2.415, "share_of_its_oxygens_on_Si": 0.27, "share_of_its_oxygens_on_Hf": 0.91}, "Y": {"effective_coordination_number": 5.38, "oxygen_bond_angstrom": 2.299, "share_of_its_oxygens_on_Si": 0.6, "share_of_its_oxygens_on_Hf": 0.52}}, "Si_O_Si_bridges": 40, "oxygens_on_one_Si": 16, "O_O_bonds": 0}, "structure_from_the_learned_potentials": {"cell_angstrom": [10.5, 10.5, 29.0], "elements": "O O O Si O O O Si Si Si O O O O Si O O O O O O O O O O Si Si O O O Si Si O Si O O Si O O O Si Si Si O Si O O Si O O O O O O O O Si O Si O O Si Si O Si O Si Si O Si O O O Hf O O Hf O O Hf O O O Hf O O Hf Hf Hf O O Hf Hf O O O Hf Hf O O O O O O O Hf O Hf Hf Hf O O O O O O O Hf O O Hf O O Hf O Hf O O O Hf Hf O Hf O O O O O O O O Hf Hf O O Y O Y Y Y O O La O O O O Y Y La O O O O", "tags": "10011101101011011000001010011010111000100000101001110010001011000011011122122111111212222111221121222212211112121222111122112111111121211222212111111111111111111111", "positions_angstrom": [[0.581, 6.889, 15.466], [8.244, 7.063, 5.044], [1.873, 1.411, 6.863], [2.144, 4.565, 10.582], [1.466, 3.488, 9.55], [2.268, 6.069, 9.978], [1.326, 9.439, 7.132], [7.618, 9.573, 11.217], [10.464, 2.958, 9.35], [7.905, 9.722, 8.339], [0.037, 7.191, 12.676], [9.821, 8.393, 6.322], [8.911, 8.584, 11.312], [5.034, 6.647, 12.276], [4.308, 3.884, 6.252], [9.148, 0.899, 15.764], [5.82, 2.974, 10.039], [9.495, 9.501, 8.669], [7.973, 9.884, 5.128], [5.726, 4.216, 5.529], [7.394, 2.097, 5.396], [3.8, 10.243, 7.357], [4.796, 0.737, 14.02], [7.485, 3.846, 7.445], [7.513, 5.631, 9.516], [7.238, 3.66, 5.832], [0.405, 1.994, 6.612], [2.428, 10.196, 14.679], [8.034, 3.151, 11.929], [1.698, 5.361, 7.599], [3.713, 7.286, 12.885], [2.68, 9.256, 7.98], [3.71, 4.075, 10.474], [2.332, 9.414, 11.218], [10.153, 2.064, 10.642], [7.784, 0.582, 7.458], [1.443, 4.853, 6.068], [3.001, 4.612, 5.558], [8.067, 0.673, 11.381], [8.394, 4.509, 5.054], [8.338, 4.94, 8.303], [3.43, 1.327, 7.253], [1.965, 6.646, 8.538], [0.536, 7.417, 8.595], [9.772, 7.491, 16.247], [4.382, 4.26, 7.856], [9.521, 4.283, 9.328], [0.031, 8.687, 7.725], [7.431, 8.528, 7.301], [2.46, 9.598, 9.6], [2.771, 7.948, 11.74], [8.412, 7.219, 15.432], [0.649, 3.451, 5.976], [0.347, 5.81, 5.265], [7.043, 9.61, 9.687], [4.195, 2.248, 6.165], [9.213, 5.822, 5.58], [9.158, 5.789, 7.207], [9.067, 1.917, 11.801], [9.852, 1.128, 5.732], [1.299, 4.71, 11.925], [9.011, 0.539, 14.204], [8.248, 0.815, 5.905], [3.086, 7.684, 7.919], [8.273, 8.459, 5.885], [10.147, 2.132, 8.008], [10.129, 8.72, 12.414], [4.474, 3.278, 9.208], [3.798, 1.894, 8.725], [3.65, 10.115, 13.686], [0.798, 9.616, 11.722], [6.562, 9.264, 12.338], [9.17, 1.079, 21.68], [5.246, 9.916, 22.381], [1.605, 4.053, 15.204], [3.972, 2.773, 23.579], [5.445, 6.236, 22.068], [8.082, 9.144, 18.606], [9.456, 7.998, 21.11], [4.344, 4.471, 19.402], [8.398, 4.076, 16.075], [0.082, 4.166, 17.943], [10.36, 10.286, 19.633], [2.866, 7.799, 23.325], [9.802, 6.824, 17.756], [1.078, 4.449, 21.886], [5.339, 2.703, 22.038], [7.8, 1.036, 23.217], [0.408, 6.445, 21.868], [5.164, 4.546, 17.49], [5.211, 9.545, 20.159], [0.975, 5.53, 14.036], [2.626, 4.452, 23.188], [3.426, 9.754, 23.774], [8.906, 3.75, 21.379], [7.208, 6.942, 21.008], [0.007, 2.647, 22.145], [5.042, 0.853, 19.294], [6.045, 8.185, 22.87], [6.894, 6.024, 23.566], [3.832, 4.356, 21.543], [6.36, 4.422, 21.661], [6.108, 5.69, 15.127], [8.76, 9.557, 23.179], [1.171, 8.394, 22.416], [1.13, 5.853, 18.669], [8.85, 1.979, 18.259], [6.281, 8.888, 17.578], [9.292, 3.596, 19.376], [8.021, 7.658, 22.74], [6.435, 9.297, 15.638], [9.168, 2.706, 23.698], [1.86, 6.76, 20.348], [1.495, 2.782, 23.751], [1.596, 6.208, 23.629], [1.15, 0.79, 22.21], [6.141, 0.567, 17.596], [8.424, 6.972, 19.4], [3.392, 1.448, 18.497], [4.792, 6.324, 19.872], [10.257, 9.886, 21.617], [3.899, 7.826, 21.667], [5.584, 3.645, 12.916], [6.185, 0.929, 15.533], [6.183, 0.093, 23.956], [6.983, 5.194, 17.026], [6.895, 7.019, 17.866], [4.264, 8.562, 13.804], [0.506, 2.512, 20.12], [3.471, 8.007, 19.611], [1.607, 1.031, 19.294], [4.342, 8.798, 17.791], [7.932, 4.35, 23.064], [9.814, 1.585, 13.219], [6.463, 0.975, 21.652], [10.004, 5.716, 20.039], [7.833, 4.934, 18.867], [6.693, 2.789, 23.547], [9.324, 6.082, 23.076], [3.849, 0.977, 21.703], [4.051, 6.064, 23.587], [9.38, 0.068, 17.9], [2.725, 1.172, 23.349], [5.358, 2.714, 19.91], [2.968, 6.201, 13.832], [10.332, 2.96, 16.265], [2.362, 9.681, 19.551], [6.016, 5.063, 11.194], [6.718, 7.627, 13.988], [9.406, 5.565, 11.571], [3.307, 10.438, 12.074], [7.553, 5.93, 12.553], [2.094, 9.248, 16.748], [0.828, 0.923, 17.469], [10.157, 9.059, 16.608], [2.587, 4.489, 18.661], [5.925, 2.839, 15.524], [5.977, 1.755, 12.113], [7.568, 4.186, 14.053], [4.164, 4.316, 15.283], [7.446, 1.017, 13.932], [9.726, 4.679, 13.563], [2.292, 7.287, 17.903], [9.433, 9.544, 13.675]]}, "structure_after_r2SCAN": {"cell_angstrom": [10.5, 10.5, 29.0], "elements": "O O O Si O O O Si Si Si O O O O Si O O O O O O O O O O Si Si O O O Si Si O Si O O Si O O O Si Si Si O Si O O Si O O O O O O O O Si O Si O O Si Si O Si O Si Si O Si O O O Hf O O Hf O O Hf O O O Hf O O Hf Hf Hf O O Hf Hf O O O Hf Hf O O O O O O O Hf O Hf Hf Hf O O O O O O O Hf O O Hf O O Hf O Hf O O O Hf Hf O Hf O O O O O O O O Hf Hf O O Y O Y Y Y O O La O O O O Y Y La O O O O", "tags": "10011101101011011000001010011010111000100000101001110010001011000011011122122111111212222111221121222212211112121222111122112111111121211222212111111111111111111111", "positions_angstrom": [[0.607, 7.125, 15.25], [8.244, 7.063, 5.044], [1.873, 1.411, 6.863], [2.164, 4.566, 10.542], [1.5, 3.533, 9.46], [2.348, 6.072, 9.954], [1.326, 9.439, 7.132], [7.616, 9.712, 11.166], [10.499, 2.979, 9.327], [7.905, 9.722, 8.339], [-0.013, 7.256, 12.543], [9.821, 8.393, 6.322], [8.88, 8.705, 11.226], [5.031, 6.814, 12.123], [4.308, 3.884, 6.252], [8.811, 1.025, 15.644], [5.874, 3.005, 9.929], [9.495, 9.501, 8.669], [7.973, 9.884, 5.128], [5.726, 4.216, 5.529], [7.394, 2.097, 5.396], [3.8, 10.243, 7.357], [4.849, 0.821, 13.865], [7.485, 3.846, 7.445], [7.533, 5.683, 9.472], [7.238, 3.66, 5.832], [0.405, 1.994, 6.612], [2.371, 10.394, 14.331], [8.253, 3.345, 11.8], [1.698, 5.361, 7.599], [3.72, 7.392, 12.794], [2.68, 9.256, 7.98], [3.718, 4.038, 10.466], [2.301, 9.499, 11.165], [10.29, 2.077, 10.629], [7.784, 0.582, 7.458], [1.443, 4.853, 6.068], [3.001, 4.612, 5.558], [8.113, 0.808, 11.24], [8.394, 4.509, 5.054], [8.338, 4.94, 8.303], [3.43, 1.327, 7.253], [1.965, 6.646, 8.538], [0.536, 7.417, 8.595], [9.805, 7.727, 16.03], [4.382, 4.26, 7.856], [9.533, 4.283, 9.293], [0.031, 8.687, 7.725], [7.431, 8.528, 7.301], [2.395, 9.642, 9.551], [2.719, 8.034, 11.686], [8.393, 7.294, 15.366], [0.649, 3.451, 5.976], [0.347, 5.81, 5.265], [7.006, 9.675, 9.653], [4.195, 2.248, 6.165], [9.213, 5.822, 5.58], [9.158, 5.789, 7.207], [9.14, 2.013, 11.741], [9.852, 1.128, 5.732], [1.278, 4.733, 11.852], [8.9, 0.639, 14.073], [8.248, 0.815, 5.905], [3.086, 7.684, 7.919], [8.273, 8.459, 5.885], [10.147, 2.132, 8.008], [10.088, 8.795, 12.328], [4.489, 3.274, 9.191], [3.798, 1.894, 8.725], [3.7, 10.248, 13.495], [0.776, 9.713, 11.69], [6.543, 9.472, 12.284], [9.305, 1.388, 21.389], [5.382, 10.225, 22.09], [1.61, 4.24, 15.089], [4.108, 3.082, 23.288], [5.581, 6.546, 21.777], [8.175, 9.472, 18.481], [9.591, 8.312, 20.83], [4.399, 4.774, 19.131], [8.325, 4.234, 15.94], [0.165, 4.426, 17.649], [10.633, 10.517, 19.308], [3.001, 8.108, 23.034], [9.863, 7.083, 17.533], [1.213, 4.758, 21.594], [5.475, 3.012, 21.747], [7.935, 1.346, 22.926], [0.544, 6.754, 21.577], [5.469, 4.818, 17.421], [5.374, 9.743, 19.654], [0.993, 5.675, 13.889], [2.761, 4.761, 22.897], [3.562, 10.063, 23.482], [9.026, 4.043, 21.091], [7.32, 7.238, 20.746], [0.143, 2.956, 21.854], [4.7, 1.145, 19.089], [6.18, 8.494, 22.579], [7.03, 6.333, 23.275], [3.967, 4.665, 21.252], [6.495, 4.731, 21.37], [6.075, 5.89, 14.986], [8.895, 9.866, 22.888], [1.307, 8.703, 22.124], [1.158, 6.152, 18.378], [8.921, 2.207, 18.079], [6.221, 9.228, 17.609], [9.331, 3.9, 19.088], [8.156, 7.967, 22.449], [6.494, 9.524, 15.571], [9.304, 3.015, 23.407], [2.032, 6.97, 20.081], [1.63, 3.091, 23.46], [1.731, 6.517, 23.338], [1.285, 1.099, 21.919], [5.858, 0.843, 17.416], [8.53, 7.309, 19.176], [3.317, 2.228, 18.117], [4.851, 6.646, 19.564], [10.392, 10.196, 21.326], [4.035, 8.135, 21.376], [5.682, 3.695, 12.636], [6.242, 1.122, 15.41], [6.319, 0.402, 23.665], [7.162, 5.643, 16.777], [6.981, 7.4, 17.749], [4.254, 8.684, 13.711], [0.619, 2.876, 19.819], [3.548, 8.266, 19.302], [1.602, 1.494, 18.823], [4.325, 8.756, 17.413], [8.067, 4.659, 22.773], [9.849, 1.634, 13.176], [6.598, 1.284, 21.361], [10.135, 6.006, 19.788], [7.976, 5.29, 18.632], [6.829, 3.098, 23.256], [9.46, 6.391, 22.785], [3.985, 1.286, 21.412], [4.186, 6.374, 23.296], [9.414, 0.3, 17.667], [2.86, 1.482, 23.058], [5.324, 2.963, 19.655], [2.989, 6.315, 13.74], [10.282, 3.229, 15.95], [2.87, 10.375, 19.14], [5.991, 5.188, 11.089], [6.679, 7.801, 13.924], [9.346, 5.496, 11.552], [3.387, 10.519, 11.871], [7.522, 6.015, 12.477], [2.125, 9.562, 16.422], [0.804, 1.231, 17.025], [10.151, 9.306, 16.321], [2.843, 5.052, 17.969], [5.761, 2.992, 15.294], [5.939, 1.78, 11.96], [7.417, 4.266, 13.947], [4.028, 4.552, 15.616], [7.417, 1.258, 13.68], [9.736, 4.75, 13.623], [2.059, 7.81, 17.775], [9.329, 9.626, 13.578]]}, "run_times": ["melt and quench of 2 cells with the learned potential PET-MAD, 64 runs (164 atoms): 2,254 to 5,238 s each on 4 vCPUs (AMD EPYC, Intel Xeon).", "r²SCAN relaxation, 128 runs (164 atoms): 128 to 759 s each on 16 vCPUs (AMD EPYC, Intel Xeon).", "HSE06 single point, 4 runs (164 atoms): 476 to 512 s each on 16 vCPUs (AMD EPYC)."]}